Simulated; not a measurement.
{"formula": "VNiPt2", "space_group": "Pmmn", "property": "magnetic ground state among collinear orders", "method": {"name": "r²SCAN", "program": "dft", "known_error": "On metals of V to Ni other than oxides and halides in our tests, it told rightly whether a magnet has a net moment or is an antiferromagnet in 82 of 96, made strong magnets' net moments 14% too large on average, and gave moments to 13 of 22 that have no magnetic order. Its competing phases and elements may have used any of our builds. Put on one zero, their energies agreed within 0.13 meV per atom in nine of ten, but about one magnetic run in fifty ended in another state."}, "notes": ["The values leave out spin–orbit coupling."], "values": {"magnetic_order": "none", "kind_of_order_is_decided_in_this_method": true, "net_moment_μB_per_formula_unit": 0.0}, "structure": {"origin_choice": 2, "cell": {"a": 4.306, "b": 5.371, "c": 4.632}, "sites": [["V", "2a", 0.25, 0.25, 0.1567], ["Ni", "2b", 0.25, 0.75, 0.1663], ["Pt", "4e", 0.25, 0.0008, 0.6818]], "relaxed_in": "r²SCAN", "starting_structure": "a calculated one from the Alexandria database"}, "ground_state": {"method": "r²SCAN", "program": "dft", "energy_above_hull_meV_per_atom": 0}, "notes_on_the_results": {"notes": ["No lower state came from starting with parallel or opposed spins."]}}